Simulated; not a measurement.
{"material": "amorphous Ge₂₆S₅₈Te₁₆", "nominal_atomic_percent": {"Ge": 26.0, "S": 58.0, "Te": 16.0}, "how_its_cells_were_made": "A learned potential (a NEP) cooled 6 melts of about 100 atoms (starting temperature 1200 K) at 0.7 K/ps, under 0.3 GPa, and another, PET-MAD, annealed them. VASP, in r²SCAN+rVV10 without spin, then relaxed each glass's atoms and volume at 0 K. The melts were cooled under a load, which was chosen to bring six trial glasses near their measured densities. So fast a quench leaves more disorder than a real glass has, and the composition may really crystallise or unmix.", "cell": "Number 5 of 6. One cell's values scatter about the glass's.", "atoms_in_the_cell": {"Ge": 26, "S": 58, "Te": 16}, "structure": {"method": "A learned potential's quench, last relaxed in r²SCAN+rVV10 by our DFT code.", "cubic_cell_side_angstrom": 14.449, "positions_angstrom": {"Ge": [[0.83, 13.18, 8.49], [5.92, 8.55, 0.32], [8.7, 5.98, 10.61], [14.04, 9.76, 1.96], [14.32, 8.83, 13.09], [1.73, 3.34, 14.07], [7.34, 14.32, 12.54], [9.9, 13.58, 5.81], [11.47, 10.63, 6.83], [6.64, 11.03, 12.5], [1.53, 4.16, 8.89], [7.31, 1.67, 6.52], [12.79, 2.9, 0.96], [1.55, 7.55, 3.6], [2.58, 9.39, 0.54], [8.08, 6.83, 2.73], [0.35, 5.63, 11.7], [1.62, 5.26, 5.45], [4.4, 1.18, 13.43], [8.7, 3.33, 9.39], [12.11, 12.13, 3.73], [6.94, 4.73, 5.11], [4.25, 3.3, 6.61], [11.91, 1.04, 3.64], [3.52, 11.32, 7.44], [5.25, 11.19, 9.84]], "S": [[0.28, 4.91, 7.18], [8.97, 13.85, 11.09], [4.49, 10.93, 11.92], [0.35, 5.64, 3.67], [7.63, 9.32, 13.54], [2.03, 5.89, 10.24], [6.04, 1.52, 0.53], [10.04, 12.2, 7.56], [10.34, 6.42, 12.08], [11.22, 1.32, 0.56], [2.89, 3.4, 1.49], [2.09, 8.81, 12.89], [7.41, 11.32, 10.4], [13.39, 4.12, 10.83], [8.05, 6.63, 4.97], [0.29, 2.74, 10.11], [1.14, 5.46, 13.78], [13.1, 11.63, 5.65], [14.43, 1.94, 14.22], [13.49, 7.41, 11.6], [7.74, 14.03, 5.94], [13.58, 10.83, 12.41], [3.98, 11.68, 5.3], [7.76, 1.66, 13.82], [10.64, 2.23, 9.5], [9.2, 5.31, 8.51], [10.21, 9.15, 5.74], [3.35, 2.91, 8.61], [6.38, 8.26, 2.47], [2.81, 3.48, 4.94], [7.06, 1.99, 8.71], [9.94, 12.47, 3.89], [7.17, 12.62, 13.94], [1.21, 11.05, 1.13], [5.59, 5.03, 6.87], [5.37, 0.36, 11.6], [9.95, 7.91, 2.21], [12.05, 10.68, 2.05], [13.14, 2.86, 3.19], [4.43, 12.95, 8.72], [2.72, 7.49, 1.72], [0.26, 9.27, 4.02], [4.57, 10.34, 0.62], [4.72, 9.64, 8.31], [5.2, 1.45, 5.85], [2.79, 7.17, 5.42], [5.84, 4.27, 3.25], [12.17, 4.95, 0.28], [11.35, 0.86, 5.81], [7.81, 4.05, 11.35], [8.56, 3.21, 5.55], [10.13, 1.31, 2.3], [3.19, 2.8, 12.46], [13.58, 8.05, 0.62], [2.93, 14.33, 0.06], [7.35, 7.73, 10.45], [1.35, 11.06, 7.88], [13.29, 13.87, 2.98]], "Te": [[12.81, 13.41, 9.21], [10.08, 4.41, 13.52], [1.63, 0.26, 6.5], [7.74, 4.48, 1.69], [11.22, 10.67, 12.61], [10.47, 1.21, 11.65], [1.93, 13.71, 10.76], [10.46, 9.28, 10.23], [1.94, 12.8, 4.59], [11.66, 6.55, 3.16], [2.82, 1.06, 2.2], [5.15, 6.91, 10.99], [5.23, 6.31, 13.65], [13.77, 14.37, 11.61], [12.71, 9.35, 8.74], [11.7, 7.28, 5.9]]}}, "density": {"method": "The volume that VASP's r²SCAN+rVV10 gave after the learned potential's quench.", "known_error": "It was about 4% under the measured density in 32 chalcogenide glasses and films.", "g_per_cm3": 3.19}, "thermal_conductivity": {"method": "Calculated by the harmonic theory of Allen and Feldman, in r²SCAN+rVV10 without spin, by our plane-wave PAW DFT code. That relaxed the cell's atoms again at its volume, to 0.003 eV/Å, and found its force constants by perturbation theory, at 300 eV and Γ. They were interpolated to 4×4×4 wavevectors, with the long-ranged forces of the Born charges. A mode's diffusivity sums its couplings to the others by the heat flux, and we gave that sum's delta function a Gaussian's standard deviation of 0.54 meV, which is four spacings of the lower half of the modes. The modes have Bose–Einstein statistics, and the structure is frozen at every temperature. Anharmonicity, the long free paths of sound waves, any electrons' heat and a film's interfaces are left out.", "known_error": "It usually reads low, and it failed its check on changes. For about 35 chalcogenide glasses and films at room temperature, it gave a median of about 0.75 of the measured value, and 0.6 to 1.15 for eight in ten. Most bulk selenides read about 0.7, as did Ge₂Sb₂Te₅, the best-measured film, while one laboratory's films and two Te-rich glasses mostly read high. It followed the changes among bulk Ge–Ga–Se glasses, but among like tellurides it did worse than assuming none. Other temperatures are unchecked, and many such glasses soften or crystallise below 600 K.", "at_300_k_w_per_m_k": 0.163, "along_x_y_and_z_at_300_k_w_per_m_k": [0.159, 0.165, 0.165], "by_temperature_w_per_m_k": {"100 K": 0.132, "150 K": 0.147, "200 K": 0.155, "250 K": 0.16, "300 K": 0.163, "400 K": 0.167, "500 K": 0.168, "600 K": 0.169}}, "dielectric_response": {"method": "Perturbation theory in r²SCAN+rVV10 by our DFT code, on one shifted k-point, with the ions' part from the harmonic modes at Γ. One soft mode can dominate that part in a cell.", "known_error": "These weren't checked against measurements, and defect levels in a quenched cell's gap can inflate them. In 99 chalcogenide cells the electronic constant was a median 6% above that of a method in VASP, and the static one 9%.", "electronic_dielectric_constant": 5.4, "static_dielectric_constant": 7.7, "mean_born_charges_e": {"Ge": 2.57, "S": -1.23, "Te": 0.3}}, "run_times": ["r²SCAN+rVV10 relaxation, perturbation theory with a field and Allen–Feldman sums in our DFT code (100 atoms): 764 s on 16 vCPUs (AMD EPYC)."]}